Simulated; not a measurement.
{"formula": "C11H12ClF3N2O2RuS", "space_group": "P-1", "property": "electric field gradients and quadrupole couplings", "method": {"name": "r²SCAN+rVV10", "program": "dft", "known_error": "In our tests on 74 crystals, 83 quadrupole couplings of various elements lay typically 10% from the measured ones, and within 25% four times in five, though small ones can be far off."}, "notes": ["The gradients are for atoms at rest. Vzz is the tensor's principal value of largest size. A coupling is the size of eQVzz/h, for the isotope's tabulated quadrupole moment Q (Stone, IAEA, INDC(NDS)-0833, 2021). A site's number counts its element's sites in the structure's order.", "Our tests had no ²H, and no ¹⁴N in a molecule. Where water or a CH₃, NH₃ or NH₄ group turns, a measured coupling is an average, and can be far smaller.", "The remaining notes are on the crystal's structure and ground state.", "In a crystal of molecules, the gap in r²SCAN+rVV10 was typically 35 to 45% narrower than by G₀W₀ in our tests."], "values": {"sites": {"N1": {"Vzz_1e21_V_per_m2": -8.15, "asymmetry": 0.77, "isotope": "14N", "quadrupole_coupling_size_MHz": 4.03, "highest_NQR_line_MHz": 3.79}, "N2": {"Vzz_1e21_V_per_m2": -4.12, "asymmetry": 0.11, "isotope": "14N", "quadrupole_coupling_size_MHz": 2.04, "highest_NQR_line_MHz": 1.58}, "H1": {"Vzz_1e21_V_per_m2": 2.73, "asymmetry": 0.05, "isotope": "2H", "quadrupole_coupling_size_MHz": 0.188, "highest_NQR_line_MHz": 0.144}, "H2": {"Vzz_1e21_V_per_m2": 2.76, "asymmetry": 0.03, "isotope": "2H", "quadrupole_coupling_size_MHz": 0.191, "highest_NQR_line_MHz": 0.144}, "H3": {"Vzz_1e21_V_per_m2": 2.67, "asymmetry": 0.05, "isotope": "2H", "quadrupole_coupling_size_MHz": 0.184, "highest_NQR_line_MHz": 0.141}, "H4": {"Vzz_1e21_V_per_m2": 2.67, "asymmetry": 0.05, "isotope": "2H", "quadrupole_coupling_size_MHz": 0.185, "highest_NQR_line_MHz": 0.141}, "H5": {"Vzz_1e21_V_per_m2": 2.82, "asymmetry": 0.05, "isotope": "2H", "quadrupole_coupling_size_MHz": 0.195, "highest_NQR_line_MHz": 0.148}, "H6": {"Vzz_1e21_V_per_m2": 2.74, "asymmetry": 0.07, "isotope": "2H", "quadrupole_coupling_size_MHz": 0.189, "highest_NQR_line_MHz": 0.145}, "H7": {"Vzz_1e21_V_per_m2": 2.7, "asymmetry": 0.05, "isotope": "2H", "quadrupole_coupling_size_MHz": 0.186, "highest_NQR_line_MHz": 0.142}, "H8": {"Vzz_1e21_V_per_m2": 2.83, "asymmetry": 0.06, "isotope": "2H", "quadrupole_coupling_size_MHz": 0.195, "highest_NQR_line_MHz": 0.149}, "H9": {"Vzz_1e21_V_per_m2": 2.9, "asymmetry": 0.05, "isotope": "2H", "quadrupole_coupling_size_MHz": 0.2, "highest_NQR_line_MHz": 0.153}, "H10": {"Vzz_1e21_V_per_m2": 2.78, "asymmetry": 0.01, "isotope": "2H", "quadrupole_coupling_size_MHz": 0.192, "highest_NQR_line_MHz": 0.144}, "H11": {"Vzz_1e21_V_per_m2": 2.79, "asymmetry": 0.03, "isotope": "2H", "quadrupole_coupling_size_MHz": 0.193, "highest_NQR_line_MHz": 0.146}, "H12": {"Vzz_1e21_V_per_m2": 2.88, "asymmetry": 0.08, "isotope": "2H", "quadrupole_coupling_size_MHz": 0.199, "highest_NQR_line_MHz": 0.153}, "Ru": {"Vzz_1e21_V_per_m2": 9.04, "asymmetry": 0.15, "isotope": "101Ru", "quadrupole_coupling_size_MHz": 101, "highest_NQR_line_MHz": 30.0}, "C1": {"Vzz_1e21_V_per_m2": -4.1, "asymmetry": 0.04}, "C2": {"Vzz_1e21_V_per_m2": 3.21, "asymmetry": 0.48}, "C3": {"Vzz_1e21_V_per_m2": 2.31, "asymmetry": 0.09}, "C4": {"Vzz_1e21_V_per_m2": 3.8, "asymmetry": 0.18}, "C5": {"Vzz_1e21_V_per_m2": -3.68, "asymmetry": 0.04}, "C6": {"Vzz_1e21_V_per_m2": 2.9, "asymmetry": 0.32}, "C7": {"Vzz_1e21_V_per_m2": 2.62, "asymmetry": 0.23}, "C8": {"Vzz_1e21_V_per_m2": 3.81, "asymmetry": 0.14}, "C9": {"Vzz_1e21_V_per_m2": 0.95, "asymmetry": 0.75}, "C10": {"Vzz_1e21_V_per_m2": 3.42, "asymmetry": 0.03}, "C11": {"Vzz_1e21_V_per_m2": 2.13, "asymmetry": 0.22}, "O1": {"Vzz_1e21_V_per_m2": 11.7, "asymmetry": 0.19, "isotope": "17O", "quadrupole_coupling_size_MHz": 7.27, "highest_NQR_line_MHz": 2.17}, "O2": {"Vzz_1e21_V_per_m2": 11.4, "asymmetry": 0.11, "isotope": "17O", "quadrupole_coupling_size_MHz": 7.07, "highest_NQR_line_MHz": 2.11}, "S": {"Vzz_1e21_V_per_m2": 2.43, "asymmetry": 0.69, "isotope": "33S", "quadrupole_coupling_size_MHz": 4.08, "highest_NQR_line_MHz": 2.2}, "Cl": {"Vzz_1e21_V_per_m2": 17.8, "asymmetry": 0.07, "Vzz_axis": "towards a neighbouring Ru", "isotope": "35Cl", "quadrupole_coupling_size_MHz": 35.2, "highest_NQR_line_MHz": 17.6}, "F1": {"Vzz_1e21_V_per_m2": 27.2, "asymmetry": 0.01}, "F2": {"Vzz_1e21_V_per_m2": 26.9, "asymmetry": 0.02}, "F3": {"Vzz_1e21_V_per_m2": 27.1, "asymmetry": 0.0}}}, "structure": {"cell": {"a": 6.869, "b": 8.079, "c": 13.763, "alpha": 76.89, "beta": 83.25, "gamma": 70.76}, "sites": [["N", "2i", 0.1562, 0.3554, 0.1987], ["N", "2i", 0.3511, 0.382, 0.3783], ["H", "2i", 0.0596, 0.3659, 0.0549], ["H", "2i", 0.043, 0.6953, 0.4639], ["H", "2i", 0.1959, 0.5625, 0.565], ["H", "2i", 0.1352, 0.1529, 0.1338], ["H", "2i", 0.1954, 0.7266, 0.7011], ["H", "2i", 0.215, 1.0123, 0.5919], ["H", "2i", 0.2843, 0.7215, 0.4727], ["H", "2i", 0.3496, 0.6175, 0.8668], ["H", "2i", 0.4009, 0.1886, 0.6502], ["H", "2i", 0.4121, 0.1573, 0.0075], ["H", "2i", 0.4162, 0.3667, 0.0225], ["H", "2i", 0.4435, 0.9145, 0.1844], ["Ru", "2i", 0.4152, 0.199, 0.2895], ["C", "2i", 0.1352, 0.7091, 0.1419], ["C", "2i", 0.1714, 0.2785, 0.1092], ["C", "2i", 0.2014, 0.6234, 0.4857], ["C", "2i", 0.2624, 0.8096, 0.7291], ["C", "2i", 0.2908, 0.4886, 0.4269], ["C", "2i", 0.2724, 0.9729, 0.6665], ["C", "2i", 0.3503, 0.7473, 0.8237], ["C", "2i", 0.3764, 0.072, 0.6999], ["C", "2i", 0.3913, 0.2417, 0.0621], ["C", "2i", 0.4607, 0.8463, 0.8552], ["C", "2i", 0.4669, 0.0126, 0.7945], ["O", "2i", 0.0505, 0.4229, 0.6994], ["O", "2i", 0.1687, 0.4076, 0.8657], ["S", "2i", 0.0016, 0.4551, 0.7995], ["Cl", "2i", 0.1789, 0.0761, 0.4006], ["F", "2i", -0.0143, 0.1219, 0.8616], ["F", "2i", 0.1978, 0.69, 0.0475], ["F", "2i", 0.3029, 0.6834, 0.1912]], "relaxed_in": "r²SCAN+rVV10", "starting_structure": "a measured one from the Crystallography Open Database"}, "ground_state": {"method": "r²SCAN+rVV10", "program": "dft", "energy_above_hull_meV_per_atom": 358, "magnetic_order": "none"}, "notes_on_the_results": {"notes": ["By Löwdin's projections, Cl's p orbital along the axis of Vzz holds 1.64 electrons, and the two across it 1.95 each on average. These counts move charge from anions to cations, so they compare only between sites with like neighbours, and to about 0.03 electron. In our tests such counts followed large changes of a gradient, but not always those of about 10%."]}, "run_times": {"this_property": ["r²SCAN+rVV10 single point with electric field gradients (66 atoms, 72 k-points): 61 s on 16 vCPUs (Intel Xeon).", "r²SCAN+rVV10 single point (66 atoms, 72 k-points): 51 s on 16 vCPUs (Intel Xeon).", "Together these used 30 vCPU-minutes."]}}